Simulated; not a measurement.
{"formula": "NaLiPuCl5", "space_group": "C2/c", "property": "orbital make-up of the electronic states", "method": {"name": "r²SCAN+U (U = 1 eV on Pu), with Löwdin's projections of the states", "program": "dft", "known_error": "We haven't tested it with a U on an f shell, and without a U another choice of orbitals often changes a share by 10 to 60% of itself, and typically moves a centre by 0.1 eV, or by 0.3 for an early metal's d and 0.7 for a metal's p."}, "notes": ["The DFT code projects the states on free atoms' orbitals, made orthogonal by Löwdin's method, and our own script averages over energy, so counts and shares are approximate.", "A shell's centre is the mean energy of the middle 80% of its filled states, over all its element's atoms, and its marks are the means around their 10% and 90% points. Its count includes its share of the bonds, so a formally empty shell has one too.", "Energies are from the valence-band top, and states are counted down to −12 eV, or −17 for Pu 6d and Cl 3p. A shell may have gaps between its marks, so its centre is a mean and needn't be a level. Weight in a distant band can pull a mark far out, and the centre too.", "The U lowers the filled states of the shell that it acts on and raises the empty ones, so these figures depend on its size.", "In reality the 5f states of Pu are much changed by spin–orbit coupling and by correlation, which are left out, so their figures are only a rough guide.", "The shares of the highest filled and the lowest empty state are means over any states that are degenerate with them. Those within 0.3 eV can differ, since a flatter band nearby can outweigh that state.", "The rest of the states lies in shells that aren't named, such as most elements' outer s, or in no orbital, as between the atoms. Most metals' empty p shells aren't projected on, so their neighbours' counts and shares take in part of that weight.", "The d shell of Pu is wide enough to take in part of the neighbours' states, so its weight in the filled states can be too high.", "The remaining notes are on the crystal's structure and ground state.", "With spin–orbit coupling a gap in r²SCAN+U is usually too narrow, so it needn't be nearer the real one than the gap without.", "r²SCAN+U can choose the wrong magnetic order, or give one to a crystal that really has none."], "caution": "The crystal's structure or ground state is in some doubt; see the notes after the results.", "structure": {"cell": {"a": 8.416, "b": 11.774, "c": 9.839, "beta": 113.27}, "sites": [["Na", "4e", 0, 0.3738, 0.25], ["Li", "4e", 0, 0.6919, 0.25], ["Pu", "4a", 0, 0, 0], ["Cl", "4e", 0, 0.1099, 0.25], ["Cl", "8f", 0.1533, 0.1893, 0.6523], ["Cl", "8f", 0.1681, 0.4358, 0.938]], "relaxed_in": "r²SCAN+U (U = 1 eV on Pu)", "starting_structure": "a calculated one from the Alexandria database"}, "values": {"filled_shells": {"Pu 6d": {"electrons_per_atom": 1.7, "centre_eV": null, "lower_mark_eV": null, "upper_mark_eV": -2.6}, "Pu 5f": {"electrons_per_atom": 5.2, "centre_eV": -0.66, "lower_mark_eV": -2.4, "upper_mark_eV": 0.0}, "Cl 3p": {"electrons_per_atom": 5.5, "centre_eV": -2.8, "lower_mark_eV": -3.8, "upper_mark_eV": -2.0}}, "shares_within_0.3_eV_of_the_valence_band_top_percent": {"Pu 5f": 95, "Cl 3p": 4, "the rest": 1}, "shares_within_0.3_eV_of_the_conduction_band_bottom_percent": {"Pu 5f": 92, "Cl 3p": 6, "the rest": 2}, "shares_of_the_highest_filled_state_percent": {"Pu 5f": 96, "Cl 3p": 4, "the rest": 1}, "shares_of_the_lowest_empty_state_percent": {"Pu 5f": 95, "Cl 3p": 4, "the rest": 1}, "other_spins_edge_below_the_valence_band_top_eV": 1.85, "other_spins_edge_above_the_conduction_band_bottom_eV": 1.64, "top_and_bottom_have_opposite_spins": false}, "ground_state": {"method": "r²SCAN+U", "program": "dft", "energy_above_hull_meV_per_atom": 51, "magnetic_order": "ferromagnetic", "kind_of_order_is_decided_in_this_method": false}, "notes_on_the_results": {"notes": ["Part of Pu 6d lies far down, among the s bands, which pull its lower mark down to −15.0 eV, and can pull its centre too, which comes out at −5.89 eV, so neither is given as a value.", "The remaining notes are on the crystal's structure and ground state.", "The ground state's moments on plutonium are the spins alone, without the orbital moments that spin–orbit coupling brings. The real moments on plutonium, and their order, may be quite different, or they may vanish.", "The magnetic order is undecided, since the lowest states are too close to rank with confidence.", "The electrons with a U may settle in several states, and this is the lowest that a search found in this cell."]}, "run_times": {"this_property": ["r²SCAN+U single point with density of states (16 atoms, 48 k-points, 486-point k-mesh for the density of states, spin-polarised): 96 s on 16 vCPUs (Intel Xeon)."]}}